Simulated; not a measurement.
{"formula": "Hf3Ta2Ge3", "space_group": "P6_3/mcm", "property": "relaxed structure and formation energy", "method": {"name": "r²SCAN", "program": "dft", "known_error": "On alloys and other crystals with few anions or none in our tests, it missed measured formation enthalpies by 0.05 eV per atom and volumes by 1.5% on average. Its competing phases and elements may have used any of our builds. Put on one zero, their energies agreed within 0.13 meV per atom in nine of ten, but about one magnetic run in fifty ended in another state."}, "notes": ["A learned potential took the relaxation's first steps, and DFT finished it. No distortion of lower symmetry was looked for, except any that an order of spins or orbitals brings, so the crystal may be unstable against one.", "The values with spin–orbit coupling rest on a further run, with no atom moved. All the others leave it out.", "The hull is built from a list of measured and predicted phases of these elements, in the same method. Most of those were relaxed by a learned potential and then loosely by DFT, which in a few left the potential's cell as it was.", "In our tests the cohesive energies of 22 transition metals missed by 0.4 eV per atom on average, and a compound carries its elements' errors in proportion.", "The states at the Fermi level are averaged over about 0.1 eV.", "The formation energy is relative to hcp Hf, bcc Ta and diamond Ge.", "Our list of phases has no other structure of this formula, so none was compared."], "structure": {"cell": {"a": 7.854, "c": 5.392}, "sites": [["Hf", "6g", 0.2556, 0, 0.25], ["Ta", "4d", "1/3", "2/3", 0], ["Ge", "6g", 0.6095, 0, 0.25]], "relaxed_in": "r²SCAN", "before_relaxation": {"source": "a calculated one from the Alexandria database", "space_group": "P6_3/mcm", "cell": {"a": 7.891, "c": 5.422}, "sites": [["Hf", "6g", 0.2546, 0, 0.25], ["Ta", "4d", "1/3", "2/3", 0], ["Ge", "6g", 0.6088, 0, 0.25]]}}, "values": {"formation_energy_eV_per_atom": -0.663, "energy_above_hull_meV_per_atom": 15, "cohesive_energy_eV_per_atom": 6.49, "band_gap_eV": 0.0, "states_at_fermi_level_per_eV_per_atom": 0.51, "unenhanced_sommerfeld_coefficient_mJ_per_K2_per_mol_of_atoms": 1.21, "density_g_per_cm3": 12.86, "volume_Å3_per_atom": 18.0, "magnetic_order": "none", "formation_energy_with_spin_orbit_eV_per_atom": -0.671, "band_gap_with_spin_orbit_eV": 0.0, "states_at_fermi_level_with_spin_orbit_per_eV_per_atom": 0.51, "dimensions_of_bonding": 3, "is_polar": false, "nearest_neighbours_Å": {"Hf–Ge": 2.7, "Ta–Ta": 2.7}, "neighbours": {"Hf": "5 Ge (2 at 2.70, 1 at 2.78 and 2 at 2.90 Å), 4 Ta at 3.26 Å and 6 Hf (4 at 3.36 and 2 at 3.48 Å)", "Ta": "2 Ta at 2.70 Å, 6 Ge at 2.77 Å and 6 Hf at 3.26 Å", "Ge": "5 Hf (2 at 2.70, 1 at 2.78 and 2 at 2.90 Å) and 4 Ta at 2.77 Å"}, "shortest_distances_of_other_pairs_Å": {"Ge–Ge": 3.2}, "lowest_mixture_of_other_formulas": [{"formula": "Hf2TaGe2", "space_group": "P4/mbm", "share_of_atoms": 0.625, "formation_energy_eV_per_atom": -0.702, "structure_is_from": "Alexandria"}, {"formula": "HfTaGe", "space_group": "Pnma", "share_of_atoms": 0.375, "formation_energy_eV_per_atom": -0.641, "structure_is_by_analogy": true}], "energy_above_that_mixture_meV_per_atom": 15}, "notes_on_the_results": {"notes": ["The relaxed crystal is itself among the listed phases, one from Alexandria.", "No lower state came from starting with parallel or opposed spins."]}, "run_times": {"relaxation_and_ground_state": ["The learned potential PET-MAD, first guess at the structure, which DFT may not use (16 atoms): 11 s on 4 vCPUs (Intel Xeon).", "r²SCAN single point, 9 runs (16 atoms): from 12 s (175 k-points, light settings) to 49 s (175 k-points, spin-polarised, light settings) on 4 vCPUs, summing to 4.2 min.", "r²SCAN single point, 4 runs (spin-polarised, light settings): from 7 s (16 atoms, 175 k-points) to 79 s (32 atoms, 126 k-points) on 16 vCPUs, summing to 2.2 min.", "r²SCAN relaxation (16 atoms, 175 k-points, 4 steps): 18 s on 4 vCPUs (AMD EPYC).", "r²SCAN single point with band energies (16 atoms, 200 k-points, bands at 96 k-points): 31 s on 4 vCPUs (AMD EPYC 9R45).", "r²SCAN single point with density of states (16 atoms, 96 k-points, 768-point k-mesh for the density of states): 46 s on 4 vCPUs (Intel Xeon Platinum 8259CL).", "r²SCAN+SOC single point with density of states (16 atoms, 96 k-points, 768-point k-mesh for the density of states): 2.5 min on 4 vCPUs (Intel Xeon 6975P-C).", "Together these used 69 vCPU-minutes."]}}